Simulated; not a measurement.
{"formula": "Cd3BeS4", "space_group": "P-43m", "property": "point defect", "of": {"defect": "Li on Cd's site"}, "method": {"name": "r²SCAN supercell at one k-point, searched from several starting structures in PBEsol, corrected for its size, and set against HSE06's band edges", "program": "VASP 6.6.1, with our DFT code for the band edges and the permittivity, and pydefect 0.10.1 for the correction", "known_error": "Twenty-four acceptors' levels were 0.26 eV from measured ones on average, and mostly too deep, and localised holes were up to 0.8 eV too deep; formation energies were 0.5 eV off for Schottky and Frenkel pairs, nearly all in halides, and a like calculation of neutral oxygen vacancies was 0.8 eV off."}, "notes": ["The remaining notes are on the crystal's structure and ground state.", "The gap in r²SCAN is typically 20 to 30% too narrow, by our tests."], "caution": "Some of these results are doubtful; see the notes after them.", "values": {"host_band_gap_eV": 2.76, "stable_charges": [1, 0, -1], "transition_levels": [{"charges": "+1/0", "above_valence_band_eV": null, "below_conduction_band_eV": null}, {"charges": "0/-1", "above_valence_band_eV": 0.5, "below_conduction_band_eV": 2.25, "kind": "hole localised at the defect"}], "formation_energy_with_fermi_level_at_valence_band_top_eV": {"+1": 0.79, "0": 1.04, "-1": 1.55}, "formation_energy_with_fermi_level_in_mid_gap_eV": 0.17, "growth_for_these_energies": {"favours_the_defect": "most", "chemical_potentials_from_elements_at_0_K_eV": {"Li": -2.27, "Cd": -1.62}, "in_equilibrium_with": ["the phases into which the crystal would decompose, in its place", "elemental S", "solid CdS from the Materials Project", "solid Li₂S from the Materials Project"]}, "unpaired_electrons": {"+1": 0, "0": 1, "-1": 0}}, "structure": {"cell": {"a": 5.616}, "sites": [["Cd", "3c", 0, 0.5, 0.5], ["Be", "1a", 0, 0, 0], ["S", "4e", 0.2216, 0.2216, 0.2216]], "relaxed_in": "r²SCAN", "starting_structure": "a calculated one from the Alexandria database"}, "ground_state": {"method": "r²SCAN", "program": "our DFT code", "energy_above_hull_meV_per_atom": 51, "magnetic_order": "none"}, "notes_on_the_results": {"notes": ["Charges from +3 to −1 were calculated, in a supercell of 48 atoms whose images lie 9.7 Å apart. There, at one mean-value k-point, away from Γ, VASP relaxed 13 defect structures with PBEsol, and then, with r²SCAN, the best at each charge that the defect held. A relaxation stops, often at its first step in the second functional, once it is predicted to gain under 4 meV more in the first or 8 meV in the second, and that gain is counted. One that runs out of steps may have up to 50 meV left. The size correction (after Kumagai and Oba) uses a static permittivity of 9.0.", "Aligned by the mean electrostatic potential, HSE06's valence-band top lies 0.42 eV below r²SCAN's, and its conduction-band bottom 0.16 eV above r²SCAN's, whose gap is 2.18 eV with the supercell's settings. Unless it is said below, a deep level stays put while those edges move, so its depth changes by that edge's shift.", "The level (+1/0) isn't settled, since if the localised hole comes out too deep, it comes out too near the valence band. The crossing (+1/−1) doesn't depend on that, and lies 0.38 eV above the valence-band top. At the level (0/−1) the hole is localised on a single S (one with 1 Be, 2 Cd and 1 Li neighbours). Its energy is taken from the orbital that it empties, in the distorted cell with that orbital filled, since r²SCAN would spread it out, and moves with the valence-band top from r²SCAN to HSE06. In our tests holes that spread this far over their neighbours came out 0.2 to 0.3 eV too deep in a cell of the usual size.", "At a charge of −1, it has 4 S at 2.45 Å, where Cd had 4 S at 2.54 Å. At a charge of +1, it has 4 S at 2.39 to 2.65 Å, where Cd had 4 S at 2.54 Å, and 2 S atoms have moved 0.7 to 0.8 Å off their sites, and two S have formed a bond of 2.11 Å. At a charge of 0 the defect has the localised hole. 52% of its orbital is on one S, with 14% in all on two more S nearby. The first S's bond to Be, of 2.11 Å, lengthens by 0.06 Å, its bond to Li, of 2.45 Å, lengthens by 0.41 Å, and its 2 bonds to Cd, of 2.51 Å, lengthen by 0.07 Å. The S moves 0.25 Å relative to those neighbours.", "These energies put the crystal 51 meV per atom above its competing phases of other formulas, so it is taken as level with them, which narrows the chemical potentials' range or fixes them.", "The following capture's numbers are only for information, and aren't settled, since the carrier is loosely trapped, and in GaN such a one's emission came out 0.8 eV too low. At a charge of 0 the defect can capture an electron from the conduction-band bottom, which frees 2.25 eV. The atoms then move, by 2.8 amu^½ Å in mass-weighted distance, and give 0.48 eV to phonons, so the emission peaks at 1.77 eV. Of that relaxation, 0.14 eV is the correction for the cell's size, mostly for the ions' polarisation beyond it. The motion and its forces are only those within the cell. By the forces that set off that motion, the phonons' mean energy is 34 meV, and so the Huang–Rhys factor is 14. That makes the band 0.30 eV wide at half its height in the cold, and 0.40 eV at 300 K. The two states' parabolas cross 1.6 eV up, which is the classical barrier to capture without light. Any error in HSE06's gap passes into these energies.", "These numbers aren't settled, and are only for information. Counted from the valence-band top, the runs put the level (+1/0) at 0.26 eV.", "With the Fermi level less than 1.21 eV below the conduction-band bottom its energy is below zero, so it would form until it had pushed the Fermi level back. No growth is in equilibrium with so unstable a crystal. Its own atoms' chemical potentials are on average 0.05 eV higher than those that are used, and one element's may be many times that, which would shift the formation energies, but not the levels.", "The charge 0 is stable by only 0.12 eV, which is within this method's error, so it may not be stable at all. This Li has no valence electron left to give once the defect's charge is −1, so at +1 the further holes are on the host's atoms. Only the nearest neighbours are listed, so longer bonds may be left out. HSE06 often makes so wide a gap too narrow, by a few tenths of an eV or, in the widest, by over 2 eV, so levels may lie further from one edge or both than is given, and one just inside the true gap may be missed. The edges' error also passes into the formation energies of charged states, and of those with a shallow or localised carrier."]}, "run_times": {"this_property": ["Our DFT code, r²SCAN single point (8 atoms, 54 k-points): 6 s on 4 vCPUs (AMD EPYC).", "Our DFT code, HSE06 single point with band energies (8 atoms, 54 k-points, bands at 2 k-points): 23 s on 16 vCPUs (AMD EPYC).", "Our DFT code, r²SCAN single point with band energies (8 atoms, 5×5×5 k-mesh, bands at 4 k-points): 6 s on 4 vCPUs (AMD EPYC).", "Our DFT code, r²SCAN DFPT Γ-point phonons, permittivity and Born charges with their ground state (8 atoms, 5×5×5 k-mesh, further k-points of its own for the field's response): 24 s on 16 vCPUs (AMD EPYC).", "pydefect, finite-size charge corrections, 18 runs: 1 to 3 s each on 4 vCPUs (AMD EPYC), summing to 39 s.", "Its runs, timed or not, include those on the perfect crystal, and any on an element, but not those behind its hull of competing phases."]}}